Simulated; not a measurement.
{"formula": "Tm6PuO12", "space_group": "R-3", "property": "refractive index and optical absorption", "method": {"name": "r²SCAN by independent particles, moved to HSE06's gap, without excitons, local fields, phonons or spin–orbit coupling", "program": "our DFT code", "known_error": "We have no test on magnets or with 4f electrons held in the core, and in our tests on 54 other crystals with direct gaps over 1.2 eV, it missed the refractive index measured below the gap by 3% on average."}, "notes": ["Spin–orbit coupling, which is left out, splits a partly filled f shell, and may change the gap and this spectrum markedly.", "The onsets share the error of HSE06's gap. We have no test on such magnets, and in our tests on four magnetic dioxides of actinides HSE06 missed the measured gap by 0.3 eV on average.", "Coordinates of k are in the reciprocal axes of the conventional cell.", "The remaining notes are on the crystal's structure and ground state.", "Tm is calculated as trivalent, with its 4f electrons held in the core, so their moment and levels are left out. Its PAW file is pslibrary's, regenerated with an added f projector that was set by agreement with VASP.", "Tm's empty 4f level may really lie below the conduction band, and narrow the gap.", "A partly filled 5f shell has several states in r²SCAN, and a calculation can end in one that is up to 0.1 eV per atom above the lowest, with another gap and another ranking of the magnetic orders.", "r²SCAN puts the filled 5f levels of plutonium too high and the empty ones too low, so the real gap may be much wider than r²SCAN's, as it was by 1.5 to 2 eV in our tests of three dioxides.", "The ground state's values with spin–orbit coupling are our DFT code's without it, plus the changes that VASP finds in r²SCAN, since our DFT code can't add it with our PAW files that hold 4f electrons in the core.", "r²SCAN can choose the wrong magnetic order, or give one to a crystal that really has none."], "caution": "Some of these results are doubtful; see the notes after them.", "values": {"refractive_index_at_long_wavelengths": 2.01, "electronic_permittivity": 4.03, "refractive_index_at_589_nm": 2.06, "refractive_index_at_589_nm_by_polarisation": {"across c": 2.08, "along c": 2.02}, "birefringence_at_long_wavelengths": 0.061, "birefringence_at_589_nm": 0.068, "abbe_number": null, "onset_of_direct_absorption_at_1_per_μm_eV": 3.49, "onset_above_band_gap_eV": 0.76, "onset_of_direct_absorption_at_10_per_μm_eV": 4.2, "direct_absorption_at_589_nm_per_μm": 0, "efficiency_of_an_ideal_solar_cell_0.5_μm_thick_by_direct_absorption_percent": 2.2}, "structure": {"cell": {"a": 9.743, "c": 9.193}, "sites": [["Tm", "18f", 0.0371, 0.251, 0.6406], ["Pu", "3a", 0, 0, 0], ["O", "18f", 0.0299, 0.2199, 0.3975], ["O", "18f", 0.036, 0.1976, 0.8857]], "relaxed_in": "r²SCAN", "starting_structure": "a calculated one from the Alexandria database"}, "ground_state": {"method": "r²SCAN", "program": "our DFT code", "energy_above_hull_meV_per_atom": 0, "magnetic_order_without_4f_moments": "ferromagnetic", "kind_of_order_is_decided_in_this_method": false}, "notes_on_the_results": {"notes": ["Every transition is moved up by 1.74 eV, which makes the least direct gap 2.73 eV, as in HSE06. That is also its band gap.", "The transition across r²SCAN's least direct gap, at the zone-boundary point k = (0.5, 0, 0.5), is forbidden or nearly so: its Kane energy 2|p|²/m is under 0.01 eV. No transition at that point up to 3.0 eV higher has a mean Kane energy of 1 eV.", "Direct absorption that is under 1 per μm, but can still matter in a thick piece, begins at the least direct gap of 2.73 eV.", "Some polarisation reaches 1 per μm at 2.82 eV, but from 2.91 to 3.46 eV none does, and only at 3.50 eV do they all. In between, the strongest absorption falls back to 0.00 per μm, at 3.10 eV.", "Up to 10 eV, the mean ε₂, smoothed by 0.1 eV, has peaks of 2.0 at 5.4 eV and 4.1 at 9.4 eV.", "The mean index rises by 0.0437 from 656 to 486 nm, for an Abbe number of 24.3, which doesn't count, since the crystal absorbs at or near those wavelengths.", "Sunlight (AM1.5G) offers 3.7 mA/cm² above the band gap of 2.73 eV, of which a film 500 nm thick on a mirror, with no reflection at its front, absorbs 1.0. With only the radiative loss of a perfect absorber with that gap, a film's efficiency would be 2.2%. That is as uncertain as the absorption near the edge.", "The shift exceeds the gap that it corrects, so the strength of the absorption near the edge is uncertain. Where that absorption is strong, the index is uncertain too, even at long wavelengths. In a magnet one shift for all transitions is crude, and those within an ion's own shell, which colour many such crystals, are missing. Its magnetic order, with its orbitals, has less symmetry than the given structure, and so adds to any difference between polarisations. Domains, or warmth, would average that part out. With Pu, spin–orbit coupling could lower the edge by anything from almost nothing to about 1.2 eV, and no value from this spectrum is corrected for that. If p, d or f levels of Pu form a band edge, spin–orbit coupling mixes them, which can brighten a weak or forbidden transition, though not one that parity forbids, and can shrink the spread between polarisations. The 4f electrons of Tm are held in the core, so every transition from or to them is missing, and the real crystal can absorb light below these onsets. r²SCAN misplaces the f levels of Pu, so the transitions from or to them are unreliable.", "The order of its spins splits polarisations that the given structure makes alike, so the spread of the onsets is unsure, and the birefringence may owe something to that order.", "A weaker band lies below the main absorption, and the onset at 1 per μm may be either's.", "The remaining notes are on the crystal's structure and ground state.", "The ground state's moments on plutonium are the spins alone, without the orbital moments that spin–orbit coupling brings. The real moments on plutonium, and their order, may be quite different, or they may vanish.", "The magnetic order is undecided, since the lowest states are too close to rank with confidence.", "A distortion to a lower symmetry strains the crystal by up to 0.6% and shifts atoms by up to 0.04 Å, which is averaged out in the structure that is given."]}, "run_times": {"this_property": ["Our DFT code, HSE06 single point with band energies, 2 runs (19 atoms, 36 k-points, bands at 7 k-points, spin-polarised): 11 to 15 min each on 16 vCPUs (AMD EPYC).", "Our DFT code, PBEsol+U single point, 2 runs (19 atoms, 18 k-points, spin-polarised): 9 to 22 s each on 4 vCPUs (AMD EPYC).", "Our DFT code, PBEsol+U search for the lowest filling of the orbitals (19 atoms, 18 k-points, spin-polarised, light settings): 50 s on 4 vCPUs (AMD EPYC).", "Our DFT code, r²SCAN single point with independent-particle optics, 2 runs (19 atoms, 168 k-points, spin-polarised): 2.1 min (1 k-point for the optics, 67 empty bands) and 14 min (98 empty bands, k·p interpolation between the k-points) on 16 vCPUs (Intel Xeon).", "Together these used 11 vCPU-hours."]}}